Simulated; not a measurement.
{"material": "amorphous Si₃₇B₃₄Y₂₉ oxide", "nominal_atomic_percent": {"B": 12.66, "O": 62.76, "Si": 13.78, "Y": 10.8}, "how_its_cells_were_made": "The learned potential PET-MAD-S 1.6 cooled 6 melts of about 102 atoms (starting temperature 3900 to 4500 K) at 110 to 120 K/ps, with its pressure corrected to DFT's, to 45% of their starting temperature, and then to 300 K in a few ps. VASP, in r²SCAN+rVV10 without spin, then relaxed each glass's atoms and volume at 0 K. Springs kept the hot anions from pairing. So fast a quench leaves more disorder than a real glass has, and the composition may really crystallise or unmix.", "caution": "Some of these results are doubtful; see the notes after them.", "cell": "Number 1 of 6. One cell's values scatter about the glass's.", "atoms_in_the_cell": {"B": 13, "O": 64, "Si": 14, "Y": 11}, "structure": {"method": "A learned potential's quench, last relaxed in r²SCAN+rVV10 by our DFT code.", "cubic_cell_side_angstrom": 10.909, "positions_angstrom": {"B": [[5.79, 0.19, 2.84], [7.77, 1.2, 5.35], [0.83, 1.98, 5.68], [7.25, 7.53, 5.73], [2.22, 7.05, 10.23], [5.31, 9.48, 9.0], [7.8, 2.85, 2.13], [1.03, 7.73, 3.42], [3.52, 3.75, 1.73], [7.13, 3.54, 8.83], [8.52, 5.88, 9.71], [0.19, 5.74, 9.16], [9.6, 10.72, 0.87]], "O": [[8.89, 0.91, 4.89], [3.82, 0.7, 7.81], [10.1, 8.01, 6.45], [5.2, 4.76, 5.46], [0.12, 10.42, 0.38], [9.77, 6.27, 9.4], [10.57, 7.99, 3.78], [8.69, 9.61, 0.49], [9.77, 6.51, 1.6], [7.11, 2.76, 0.86], [1.01, 1.02, 4.74], [5.02, 8.38, 8.19], [7.12, 6.33, 6.41], [8.1, 4.61, 9.55], [3.7, 9.86, 1.62], [2.56, 7.91, 0.31], [3.86, 3.98, 3.03], [1.01, 6.46, 10.27], [9.12, 2.97, 1.94], [0.11, 4.49, 0.74], [6.61, 1.41, 5.85], [2.59, 0.41, 10.66], [7.84, 6.91, 10.34], [3.47, 6.87, 6.24], [5.0, 5.72, 7.97], [10.77, 8.7, 8.94], [9.2, 0.98, 0.13], [2.27, 3.78, 1.26], [4.52, 3.47, 0.81], [1.25, 6.44, 2.63], [6.59, 10.88, 1.74], [1.79, 7.51, 4.63], [1.37, 1.06, 2.09], [1.79, 4.75, 5.37], [1.69, 8.84, 2.68], [10.79, 2.99, 5.4], [6.15, 10.38, 3.96], [6.49, 5.25, 1.04], [7.14, 2.81, 3.28], [4.59, 9.48, 10.17], [0.77, 2.19, 10.67], [0.31, 4.32, 9.29], [3.78, 3.19, 7.31], [3.05, 6.79, 9.15], [8.24, 7.58, 4.7], [5.87, 3.69, 9.69], [6.56, 8.62, 5.97], [6.73, 7.86, 1.64], [3.74, 1.4, 5.29], [9.54, 10.83, 2.31], [1.58, 2.03, 6.81], [6.85, 3.95, 7.49], [0.67, 6.32, 7.89], [5.01, 0.96, 10.83], [3.91, 7.3, 2.59], [5.3, 6.88, 10.39], [1.67, 8.65, 7.05], [10.15, 5.71, 5.27], [6.23, 10.36, 8.61], [0.02, 4.33, 3.26], [4.71, 1.06, 2.9], [3.46, 9.49, 5.29], [7.74, 2.31, 9.12], [2.65, 3.99, 9.67]], "Si": [[4.67, 6.98, 8.93], [9.82, 7.29, 5.04], [1.36, 3.82, 10.7], [0.31, 7.97, 7.63], [3.01, 8.33, 1.81], [6.58, 6.8, 0.5], [6.06, 5.17, 6.78], [4.02, 10.65, 0.2], [0.27, 4.52, 4.87], [6.02, 3.87, 0.4], [1.17, 0.76, 0.51], [3.21, 1.76, 6.77], [0.01, 5.49, 2.04], [2.64, 8.2, 5.85]], "Y": [[9.43, 3.02, 10.53], [3.41, 5.88, 4.14], [7.18, 0.43, 10.48], [2.77, 0.1, 3.63], [5.29, 2.78, 4.33], [7.85, 9.32, 2.74], [10.33, 1.67, 3.26], [5.37, 10.32, 6.21], [4.04, 2.36, 9.44], [10.12, 8.06, 10.87], [2.61, 5.07, 7.51]]}}, "density": {"method": "The volume that VASP's r²SCAN+rVV10 gave after the learned potential's quench.", "known_error": "It was 4% from the measured density (root mean square) in 45 oxide glasses and dense films.", "g_per_cm3": 3.24}, "thermal_conductivity": {"method": "Calculated by the harmonic theory of Allen and Feldman, in r²SCAN+rVV10 without spin, by our plane-wave PAW DFT code. That relaxed the cell's atoms again at its volume, to 0.003 eV/Å, and found its force constants by perturbation theory, at 500 eV and Γ. They were interpolated to 4×4×4 wavevectors, with the long-ranged forces of the Born charges. A mode's diffusivity sums its couplings to the others by the heat flux, and we gave that sum's delta function a Gaussian's standard deviation of 1.5 meV, which is four spacings of the lower half of the modes. The modes have Bose–Einstein statistics, and the structure is frozen at every temperature. Anharmonicity, the long free paths of sound waves, any electrons' heat and a film's interfaces are left out.", "known_error": "It usually reads low, and it failed its check on films. For about 55 bulk oxide glasses at room temperature, it gave a median 0.8 of the measured value, and 0.65 to 1.1 for eight in ten. About a quarter of those were measured as diffusivities, which we multiplied by our own heat capacities. For 19 oxide and nitride films the median was 0.8 too, but that range was 0.5 to 1.6, and it predicted the changes between one laboratory's films no better than assuming none. In–Zn and In–Ga–Zn oxides read 0.45 to 0.75, and no oxide of Hf or Zr could be checked. Other temperatures are nearly unchecked, and the cold values can be much lower still, as Si₃N₄'s was at 100 K.", "at_300_k_w_per_m_k": 0.648, "along_x_y_and_z_at_300_k_w_per_m_k": [0.685, 0.601, 0.658], "by_temperature_w_per_m_k": {"100 K": 0.338, "150 K": 0.459, "200 K": 0.543, "250 K": 0.603, "300 K": 0.648, "400 K": 0.71, "500 K": 0.749, "600 K": 0.774}}, "dielectric_response": {"method": "Perturbation theory in r²SCAN+rVV10 by our DFT code, on a shifted 2×2×2 mesh, with the ions' part from the harmonic modes at Γ. One soft mode can dominate that part in a cell.", "known_error": "These weren't themselves checked against measurements. In 356 oxide cells both constants were a median 2% above those of a method in VASP, whose static constant erred by about 25% against measured oxides. That one was 1.6 to 1.8 times too high for five of nine films with much La or Zr, and only 0.4 to 0.6 of the four highest measured constants, those of Nb₂O₅, SrTa₂O₆, LaLuO₃ and a bismuth borate.", "electronic_dielectric_constant": 2.75, "static_dielectric_constant": 7.64, "mean_born_charges_e": {"B": 2.26, "O": -1.8, "Si": 3.29, "Y": 3.63}}, "notes_on_the_results": {"caution": ["In this cell, as last relaxed in r²SCAN+rVV10 by our DFT code, boron has only two neighbours within 2 Å at 1 of 13 sites. The learned potential's fast quench often leaves such atoms, which a real glass needn't have. In r²SCAN+rVV10, cells with them typically have a harmonic mode at 1,800 to 2,100 cm⁻¹, which cells without them lack."]}, "run_times": ["r²SCAN+rVV10 relaxation, perturbation theory with a field and Allen–Feldman sums in our DFT code (102 atoms): 453 s on 16 vCPUs (AMD EPYC)."]}